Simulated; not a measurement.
{"formula": "ZrSiTe", "space_group": "P4/nmm", "property": "Seebeck coefficient against doping and temperature", "of": {"carriers": "holes"}, "method": {"name": "Boltzmann equation at a constant relaxation time, on r²SCAN's bands with spin–orbit coupling and without rVV10", "program": "The DFT code and BoltzTraP2 26.3.1", "known_error": "In our tests on six undoped semimetals at 300 K, it had the wrong sign in four, and missed the measured coefficients by 9 to 177 μV/K. In later tests with the DFT code on ScAs and WSi₂, whose bands overlap by over 1 eV, it had the right signs, and missed their small coefficients by up to 7 μV/K. Our only test on a doped crystal whose bands overlap by over 0.1 eV in r²SCAN was Cu₃SbSe₄, which is really a semiconductor, and there it missed measured coefficients by up to 340 μV/K. Our checks add no k-points between the lines that a note describes, so a value can occasionally be off by several times what they show, above all where many bands cross near an edge, as in a supercell."}, "notes": ["Each mass is that of one parabolic band with as many holes and the same conductivity or Seebeck coefficient. Those are of the holes alone, and count the undoped crystal's own among them.", "The values without an axis are for grains of all orientations side by side.", "While one sign of carrier conducts, the coefficient depends on how the relaxation time changes with energy, and not on its length. The second set of values has scattering in proportion to the density of states, which in doped crystals missed measurements by more, nearly always falling short, and sometimes had the wrong sign. Among undoped semimetals it had the measured sign in CoSi, NbP, NbAs, TaAs and ScAs, but on r²SCAN's bands not in Fe₂VAl.", "Doping only moves the Fermi level in the static crystal's bands, which is crude at 10²¹ per cm³. Phonon drag and polarons are left out, and whether the crystal can be so doped or so heated isn't calculated."], "caution": "Some of these results are doubtful; see the notes after them.", "values": {"net_doping_per_cm3": [1e+18, 1e+19, 1e+20, 1e+21], "seebeck_coefficient_microvolt_per_K": {"300 K": [-4, -4, -5, -10], "600 K": [-8, -8, -9, -8], "900 K": [-8, -8, -8, -2]}, "seebeck_coefficient_with_scattering_by_density_of_states_microvolt_per_K": {"300 K": [4, 4, 4, 1], "600 K": [8, 8, 8, 5], "900 K": [10, 10, 10, 6]}, "seebeck_coefficient_by_axis_microvolt_per_K": {"a": {"300 K": [-3, -3, -4, -10], "600 K": [-7, -7, -7, -8], "900 K": [-6, -6, -7, -2]}, "c": {"300 K": [-26, -26, -27, -2], "600 K": [-36, -36, -36, -3], "900 K": [-36, -36, -35, -5]}}, "conductivity_over_relaxation_time_1e18_per_ohm_m_s": {"300 K": [230, 220, 220, 200], "600 K": [220, 220, 220, 200], "900 K": [220, 220, 220, 210]}, "conductivity_over_relaxation_time_by_axis_1e18_per_ohm_m_s": {"a": {"300 K": [320, 320, 320, 290], "600 K": [310, 310, 310, 290], "900 K": [310, 310, 310, 300]}, "c": {"300 K": [36, 35, 34, 24], "600 K": [36, 36, 35, 28], "900 K": [37, 37, 36, 32]}}, "undoped_seebeck_coefficient_microvolt_per_K": {"300 K": -4, "600 K": -8, "900 K": -8}, "undoped_seebeck_coefficient_with_scattering_by_density_of_states_microvolt_per_K": {"300 K": 4, "600 K": 8, "900 K": 10}, "undoped_seebeck_coefficient_by_axis_microvolt_per_K": {"a": {"300 K": -3, "600 K": -7, "900 K": -6}, "c": {"300 K": -26, "600 K": -36, "900 K": -36}}, "undoped_conductivity_over_relaxation_time_1e18_per_ohm_m_s": {"300 K": 230, "600 K": 220, "900 K": 220}, "undoped_conductivity_over_relaxation_time_by_axis_1e18_per_ohm_m_s": {"a": {"300 K": 320, "600 K": 310, "900 K": 310}, "c": {"300 K": 36, "600 K": 36, "900 K": 37}}, "undoped_carriers_of_each_sign_per_cm3": {"300 K": 7.4e+20, "600 K": 7.8e+20, "900 K": 8.6e+20}, "fermi_level_below_the_valence_band_top_eV": {"300 K": [0.35, 0.35, 0.36, 0.47], "600 K": [0.35, 0.35, 0.36, 0.47], "900 K": [0.36, 0.36, 0.37, 0.47]}, "conductivity_mass_in_electron_masses": {"300 K": [0.19, 0.19, 0.2, 0.24], "600 K": [0.2, 0.2, 0.21, 0.25], "900 K": [0.22, 0.22, 0.22, 0.26]}, "seebeck_mass_in_electron_masses": {"300 K": [0.52, 0.52, 0.53, 0.6], "600 K": [0.56, 0.56, 0.57, 0.67], "900 K": [0.62, 0.62, 0.62, 0.71]}, "overlap_of_these_bands_eV": 0.57}, "structure": {"origin_choice": 2, "cell": {"a": 3.683, "c": 9.877}, "sites": [["Zr", "2c", 0.25, 0.25, 0.2156], ["Si", "2a", 0.75, 0.25, 0], ["Te", "2c", 0.25, 0.25, 0.6485]], "relaxed_in": "r²SCAN+rVV10", "starting_structure": "a measured one from the Crystallography Open Database"}, "ground_state": {"method": "r²SCAN+rVV10", "program": "dft", "energy_above_hull_meV_per_atom": 0, "magnetic_order": "none"}, "notes_on_the_results": {"notes": ["The undoped crystal's own electrons and holes change the coefficient by 10 μV/K or more up to 10²¹ per cm³ at 300 K, up to 10²¹ at 600 K and up to 10²¹ at 900 K, and the second set's often at heavier doping and lower temperature too. Those values, of which some even have their sign reversed, hang on the overlap, and on giving electrons and holes the same relaxation time. r²SCAN can close a real gap. HSE06 gives these bands no gap.", "The bands have an overlap of 0.57 eV, against an overlap of 0.65 eV without spin–orbit coupling. A narrow gap or an overlap can change much with the method, and these results with it.", "Within 0.3 eV of their top, the valence bands have maxima at a point near k = (0.17, 0.16, 0.47) (4 valleys). Here k is in the reciprocal axes of the conventional cell. Valleys with a barrier of under 15 meV between them count as one. Where two bands cross, the interpolation can make the crossing look like a valley.", "The sums count the calculated bands' states within 1.2 eV of the band edges, with BoltzTraP2's limit on the Fermi function's argument (fd._FD_XMAX) set to 60. For the second set, our script finds the mean squared velocity at each energy in bins of 0.005 meV, on up to eight randomly shifted k-meshes.", "BoltzTraP2 interpolated the bands from 1,510 k-points that symmetry leaves distinct, and misses further points near the edges by about 4 meV. The crystal's lattice planes lie up to 9.9 Å apart, so each k-point near a band edge was put on a line of 12 across the zone, at right angles to those planes. As a check, the sums were repeated with lines of half as many, and with a Fourier series that is smoother from one line to the next, and on a coarser mesh of the interpolated bands, each time with other random shifts. That changes the given tables of Seebeck coefficients and conductivities by 3% or less, with a coefficient's size taken as at least 86 μV/K and at most 500.", "If the real crystal has a gap, even HSE06 may leave it too narrow or closed, since the structure was relaxed without one, which can move the bonds that set it.", "The undoped values hang on the overlap, and the coefficient above all on the assumption that electrons and holes have the same relaxation time. At 300, 600 and 900 K the two sets disagree even in its sign, so the bands alone don't settle it.", "No doping that was calculated gives the coefficient the carriers' own sign, so they have no power factor."]}, "run_times": {"this_property": ["r²SCAN single point, 2 runs (6 atoms): 6 s (72 k-points) and 11 s (726 k-points) on 4 vCPUs (AMD EPYC).", "r²SCAN single point with band energies, 3 runs (6 atoms, 324 k-points): from 10 s (bands at 25 k-points) to 12 s (bands at 164 k-points) on 4 vCPUs (AMD EPYC), summing to 33 s.", "r²SCAN single point with band energies (6 atoms, 324 k-points, bands at 495 k-points): 7 s on 16 vCPUs (AMD EPYC).", "r²SCAN+SOC single point with band energies, 4 runs (6 atoms, 384 k-points): from 9 s (bands at 40 k-points) to 24 s (bands at 256 k-points) on 16 vCPUs (AMD EPYC), summing to 75 s.", "r²SCAN+SOC single point with band energies, 4 runs (6 atoms, 384 k-points): from 46 s to 2.6 min (both of those: bands at 213 k-points) on 4 vCPUs (Intel Xeon), summing to 8.0 min.", "BoltzTraP2, band interpolation and Boltzmann transport, 4 runs (6 atoms, 7 bands): from 32 s to 75 s (both of those: 1,510 irreducible k-points) on 4 vCPUs (AMD EPYC), summing to 3.6 min.", "BoltzTraP2, band interpolation and search for valleys (6 atoms, 7 bands, 665 irreducible k-points): 17 s on 4 vCPUs (Intel Xeon).", "Together these used 73 vCPU-minutes."]}}